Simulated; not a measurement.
{"formula": "SmPd2Si2", "space_group": "I4/mmm", "property": "relaxed structure and formation energy", "method": {"name": "r²SCAN", "program": "our DFT code", "known_error": "On compounds of trivalent lanthanides with 4f in the core in our tests, it missed measured volumes by 1.5% and five formation enthalpies by 0.1 eV per atom on average. Its competing phases and elements may have used one too. Put on one zero, their energies agreed within 0.13 meV per atom in nine of ten, but about one magnetic run in fifty ended in another state."}, "notes": ["A learned potential took the relaxation's first steps, and DFT finished it. No distortion of lower symmetry was looked for, except any that an order of spins or orbitals brings, so the crystal may be unstable against one.", "The hull is built from a list of measured and predicted phases of these elements, in the same method. Most of those were relaxed by a learned potential and then loosely by DFT, which in a few left the potential's cell as it was.", "The states at the Fermi level are averaged over about 0.1 eV.", "Sm is calculated as trivalent, with its 4f electrons held in the core, so their moment and levels are left out. Its PAW file is pslibrary's, regenerated with an added f projector that was set by agreement with VASP.", "Holding 4f in the core leaves false steps in formation energy from one lanthanide to the next. The energy above the hull mostly cancels these steps. A frozen 4f shell overstates the lanthanides' contraction. In our r²SCAN tests against measured cells, insulators' volumes were typically 2% too large with Pr or Nd and 1 to 2% too small with Dy to Tm, against 0.5% too large with Y, La or Lu."], "caution": "Some of these results are doubtful; see the notes after them.", "structure": {"cell": {"a": 4.189, "c": 9.897}, "sites": [["Sm", "2a", 0, 0, 0], ["Pd", "4d", 0, 0.5, 0.25], ["Si", "4e", 0, 0, 0.3811]], "relaxed_in": "r²SCAN", "before_relaxation": {"source": "a calculated one from the Materials Project", "space_group": "I4/mmm", "cell": {"a": 4.19, "c": 9.915}, "sites": [["Sm", "2a", 0, 0, 0], ["Pd", "4d", 0, 0.5, 0.25], ["Si", "4e", 0, 0, 0.3815]]}}, "values": {"formation_energy_eV_per_atom": -0.989, "energy_above_hull_meV_per_atom": 0, "band_gap_eV": 0.0, "states_at_fermi_level_per_eV_per_atom": 0.41, "unenhanced_sommerfeld_coefficient_mJ_per_K2_per_mol_of_atoms": 0.98, "density_g_per_cm3": 8.02, "volume_Å3_per_atom": 17.37, "magnetic_order_without_4f_moments": "none", "dimensions_of_bonding": 3, "is_polar": false, "nearest_neighbours_Å": {"Si–Si": 2.35, "Pd–Si": 2.46, "Sm–Si": 3.19}, "neighbours": {"Sm": "8 Si at 3.19 Å and 8 Pd at 3.24 Å [2 more Si at 3.77 Å]", "Pd": "4 Si at 2.46 Å, 4 Pd at 2.96 Å and 4 Sm at 3.24 Å", "Si": "1 Si at 2.35 Å, 4 Pd at 2.46 Å and 4 Sm at 3.19 Å [1 more Sm at 3.77 Å]"}, "lowest_mixture_of_other_formulas": [{"formula": "SmPd3Si2", "space_group": "C2/m", "share_of_atoms": 0.6, "formation_energy_eV_per_atom": -0.921, "structure_is_from": "Alexandria"}, {"formula": "SmPdSi2", "space_group": "Pnma", "share_of_atoms": 0.4, "formation_energy_eV_per_atom": -0.91, "structure_is_by_analogy": true}], "energy_above_that_mixture_meV_per_atom": -72}, "notes_on_the_results": {"notes": ["The formation energy is relative to rhombohedral Sm, fcc Pd (ferromagnetic in r²SCAN, unlike the real metal; the moments lower it by about 10 meV per atom) and diamond Si.", "Learned potentials relaxed some other structures of this formula and put them higher, and DFT didn't calculate them, so one may still be lower. The nearest is in space group P4/nmm, and is estimated to lie about 45 meV per atom higher.", "The relaxed crystal is itself among the listed phases, one from the Materials Project, and the Materials Project or the COD lists a sample in its space group.", "No lower state came from starting with parallel spins."]}, "run_times": {"relaxation_and_ground_state": ["The learned potential PET-OMat, first guess at the structure, which DFT may not use (5 atoms): 9 s on 4 vCPUs (AMD EPYC).", "Our DFT code, r²SCAN single point, 5 runs (5 atoms): from 6 s (400 k-points, light settings) to 9 s (1,125 k-points) on 4 vCPUs (AMD EPYC), summing to 36 s.", "Our DFT code, r²SCAN relaxation (5 atoms, 512 k-points, 5 steps): 10 s on 4 vCPUs (AMD EPYC).", "Our DFT code, r²SCAN relaxation (5 atoms, 1,125 k-points, 5 steps): 7 s on 16 vCPUs (AMD EPYC).", "Our DFT code, r²SCAN single point with band energies (5 atoms, 512 k-points, bands at 284 k-points): 12 s on 4 vCPUs (AMD EPYC).", "Together these used 6.3 vCPU-minutes."]}}